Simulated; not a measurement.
{"formula": "Ca2BiCrO6", "space_group": "Cmc2_1", "property": "refractive index and optical absorption", "method": {"name": "r²SCAN+U by independent particles, moved to HSE06's gap, without excitons, local fields, phonons or spin–orbit coupling", "program": "dft", "known_error": "We have no test on magnets, and in our tests on 54 other crystals with direct gaps over 1.2 eV, it missed the refractive index measured below the gap by 3% on average."}, "notes": ["The onsets share the error of HSE06's gap. In our tests on 44 magnetic insulators of 3d metals, HSE06 missed the measured gap, mostly an edge of absorption, by 0.7 eV on average, and was usually too wide.", "Coordinates of k are in the reciprocal axes of the conventional cell.", "The remaining notes are on the crystal's structure and ground state.", "r²SCAN+U can choose the wrong magnetic order, or give one to a crystal that really has none."], "caution": "Some of these results are doubtful; see the notes after them.", "values": {"refractive_index_at_long_wavelengths": 2.0, "electronic_permittivity": 3.99, "refractive_index_at_589_nm": 2.06, "refractive_index_at_589_nm_by_polarisation": {"along a": 2.04, "along b": 2.01, "along c": 2.14}, "birefringence_at_long_wavelengths": 0.111, "birefringence_at_589_nm": 0.13, "abbe_number": null, "onset_of_direct_absorption_at_1_per_μm_eV": 2.56, "onset_above_band_gap_eV": 0.09, "onset_of_direct_absorption_at_10_per_μm_eV": 4.52, "direct_absorption_at_589_nm_per_μm": 0, "efficiency_of_an_ideal_solar_cell_0.5_μm_thick_by_direct_absorption_percent": 4.8}, "structure": {"cell": {"a": 8.881, "b": 11.819, "c": 5.537}, "sites": [["Ca", "8b", 0.1955, 0.105, 0], ["Bi", "4a", 0, 0.4088, 0.0163], ["Cr", "4a", 0, 0.1851, 0.4521], ["O", "4a", 0, 0.0508, 0.3339], ["O", "4a", 0, 0.1827, 0.758], ["O", "8b", 0.1519, 0.4951, 0.7538], ["O", "8b", 0.1526, 0.2484, 0.3246]], "relaxed_in": "r²SCAN+U (U = 1 eV on Cr)", "starting_structure": "a calculated one from the Open Quantum Materials Database"}, "ground_state": {"method": "r²SCAN+U", "program": "dft", "energy_above_hull_meV_per_atom": 0, "magnetic_order": "ferromagnetic", "kind_of_order_is_decided_in_this_method": false}, "notes_on_the_results": {"notes": ["Every transition is moved up by 1.74 eV, which makes the least direct gap 2.47 eV, as in HSE06. That is also its band gap.", "The transition across r²SCAN+U's least direct gap, at the zone-boundary point k = (0, 1, 0), is forbidden or nearly so: its Kane energy 2|p|²/m is under 0.01 eV. No transition at that point up to 3.0 eV higher has a mean Kane energy of 1 eV.", "The polarisations' onsets lie close together: their spread, from where one reaches 1 per μm to where all do, is 0.05 eV.", "Up to 9 eV, the mean ε₂, smoothed, has peaks of 0.38 at 2.7 eV, 0.77 at 3.8 eV, 1.5 at 4.9 eV and 6.9 at 8.5 eV.", "The mean index rises by 0.1276 from 656 to 486 nm, for an Abbe number of 8.3, which doesn't count, since the crystal absorbs at or near those wavelengths.", "Sunlight (AM1.5G) offers 6.6 mA/cm² above the band gap of 2.47 eV, of which a film 500 nm thick on a mirror, with no reflection at its front, absorbs 2.4. With only the radiative loss of a perfect absorber with that gap, a film's efficiency would be 4.8%. That is as uncertain as the absorption near the edge.", "The shift exceeds the gap that it corrects, so the strength of the absorption near the edge is uncertain. Where that absorption is strong, the index is uncertain too, even at long wavelengths. In a magnet one shift for all transitions is crude, and those within an ion's own shell, which colour many such crystals, are missing. If p, d or f levels of Bi form a band edge, spin–orbit coupling mixes them, which can brighten a weak or forbidden transition, though not one that parity forbids.", "The remaining notes are on the crystal's structure and ground state.", "The magnetic order is undecided, since the lowest states are too close to rank with confidence.", "The gap depends on the order: in r²SCAN+U and on the same k-points, another state, with opposed spins and no net moment, has a gap that is 0.06 eV wider.", "In our tests on oxides of tetravalent or pentavalent Cr, so narrow a gap in r²SCAN with a U was typically a quarter of HSE06's. So it may be several times too narrow, though the only one that we could set against measurement was too wide."]}, "run_times": {"this_property": ["HSE06 single point with band energies (20 atoms, 36 k-points, bands at 5 k-points, spin-polarised): 2.3 min on 16 vCPUs (AMD EPYC).", "r²SCAN+U single point with independent-particle optics, 2 runs (20 atoms, 160 k-points, spin-polarised): 85 s (1 k-point for the optics, 57 empty bands) and 11 min (92 empty bands) on 16 vCPUs (AMD EPYC).", "Together these used 4.0 vCPU-hours."]}}